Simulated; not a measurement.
{"formula": "Ba3SnP4", "space_group": "Pnma", "property": "Bader charges", "method": {"name": "r²SCAN+rVV10, with Bader's analysis of the density", "program": "our DFT code", "known_error": "In our tests on over 100 crystals, our DFT code's and VASP's mean charges of an element differed by 0.01 e in the median, and by about 0.3 e at most, in perchlorates, where our DFT code's match a calculation with all the electrons."}, "notes": ["Sites are numbered by element in the order of the structure's list, and are given only where an element's atoms differ by 0.05 e or more.", "A Bader charge is not an oxidation state: in a salt it's usually smaller, and in an alloy it also counts how the atoms share the space.", "Our own script averages the atoms' charges, and gives any maximum of the density on a bond between two like atoms of a non-metal or metalloid to those atoms.", "The values leave out spin–orbit coupling."], "caution": "The crystal's structure or ground state is in some doubt; see the notes after the results.", "structure": {"cell": {"a": 8.602, "b": 10.89, "c": 10.03}, "sites": [["Ba", "4c", 0.1631, 0.25, 0.093], ["Ba", "8d", 0.0496, 0.5495, 0.313], ["Sn", "4c", 0.2719, 0.25, 0.546], ["P", "4c", 0.0325, 0.25, 0.4077], ["P", "4c", 0.1928, 0.25, 0.7821], ["P", "8d", 0.1163, 0.5349, 0.9696]], "relaxed_in": "r²SCAN+rVV10", "starting_structure": "a calculated one from the Alexandria database"}, "values": {"mean_charges_e": {"Ba": 1.33, "Sn": 0.79, "P": -1.2}, "charges_of_unlike_sites_e": {"P1": -1.49, "P2": -1.39, "P3": -0.96}, "mean_basin_volumes_Å3": {"Ba": 28.3, "Sn": 21.9, "P": 32.0}}, "ground_state": {"method": "r²SCAN+rVV10", "program": "our DFT code", "energy_above_hull_meV_per_atom": 37, "magnetic_order": "none"}, "notes_on_the_results": {"notes": ["The remaining notes are on the crystal's structure and ground state.", "At its size, the gap in r²SCAN+rVV10 is typically 20 to 40% too narrow, by our tests, and can be under half the real one."]}, "run_times": {"this_property": ["Our DFT code, r²SCAN+rVV10 single point with Bader charges (32 atoms, 54 k-points): 31 s on 16 vCPUs (AMD EPYC)."]}}